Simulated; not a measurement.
{"formula": "Ho(TeO3)Cl", "space_group": "Pnma", "property": "electronic permittivity and Born charges", "method": {"name": "HSE06 perturbation theory, with the ions held, on the structure from r²SCAN", "program": "our DFT code", "known_error": "In our tests of HSE06 on 19 crystals without moments, the electronic permittivity was typically 2% from the measured one, and at worst 35% too low, but no tested crystal had 4f in the core."}, "notes": ["The indices and the reflectance, at normal incidence, hold well below the gap and above the vibrations, and the polarisability is by Clausius and Mossotti's relation. A single permittivity is a mean over directions, and the single index and the reflectance follow from the mean electronic permittivity. The principal indices are listed lowest first, and the birefringence is their spread.", "Tensors have x along a and y in the plane of a and b, and a Born tensor is that of the atom at its site's listed position, with a row for each direction of the field. An element's sites are numbered in the structure's order.", "The structure's stability wasn't tested in HSE06.", "The values leave out spin–orbit coupling.", "The remaining notes are on the crystal's structure and ground state.", "Ho is calculated as trivalent, with its 4f electrons held in the core, so their moment and levels are left out. Its PAW file is pslibrary's, regenerated with an added f projector that was set by agreement with VASP.", "The gap in r²SCAN is usually too narrow, but the 4f levels that are left out, above all Pr's and Tb's, can really lie inside a wide gap, and make the real one narrower still.", "The ground state's values with spin–orbit coupling are our DFT code's without it, plus the changes that VASP finds in r²SCAN, since our DFT code can't add it with our PAW files that hold 4f electrons in the core."], "values": {"electronic_permittivity": 3.25, "refractive_index": 1.8, "principal_refractive_indices": [1.759, 1.808, 1.841], "birefringence": 0.083, "reflectance_below_the_gap": 0.082, "electronic_polarisability_Å3_per_formula_unit": 11.8, "electronic_permittivity_tensor": [[3.09, 0, 0], [0, 3.27, 0], [0, 0, 3.39]], "born_charges_e": [{"site": "Ho", "mean": 4.07, "tensor": [[3.72, 0, -0.16], [0, 4.19, 0], [-0.18, 0, 4.32]]}, {"site": "Te", "mean": 3.21, "tensor": [[2.86, 0, -0.54], [0, 3.27, 0], [-0.49, 0, 3.51]]}, {"site": "Cl", "mean": -1.35, "tensor": [[-1.37, 0, -0.44], [0, -1.05, 0], [-0.44, 0, -1.64]]}, {"site": "O1", "mean": -1.94, "tensor": [[-1.39, 0, 0.78], [0, -0.88, 0], [0.1, 0, -3.57]]}, {"site": "O2", "mean": -1.99, "tensor": [[-1.91, -0.26, -0.39], [-0.77, -2.76, -0.26], [-0.79, -0.48, -1.31]]}]}, "structure": {"cell": {"a": 7.381, "b": 6.936, "c": 9.04}, "sites": [["Ho", "4c", 0.0914, 0.25, 0.0362], ["Te", "4c", 0.1857, 0.25, 0.6306], ["Cl", "4c", 0.4239, 0.25, 0.1904], ["O", "4c", 0.2407, 0.25, 0.8299], ["O", "8d", 0.143, 0.5663, 0.0667]], "relaxed_in": "r²SCAN", "starting_structure": "a measured one from the Crystallography Open Database"}, "ground_state": {"method": "r²SCAN", "program": "our DFT code", "energy_above_hull_meV_per_atom": 0, "magnetic_order_without_4f_moments": "none"}, "run_times": {"this_property": ["Our DFT code, HSE06 single point (24 atoms, 8 k-points): 75 s on 16 vCPUs (AMD EPYC).", "Our DFT code, HSE06 DFPT permittivity and Born charges with their ground state (24 atoms, 8 k-points): 12 min on 16 vCPUs (AMD EPYC).", "Together these used 3.4 vCPU-hours."]}}